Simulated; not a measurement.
{"formula": "SnGeTe2", "space_group": "Pnma", "property": "Bader charges", "method": {"name": "r²SCAN+rVV10, with Bader's analysis of the density", "program": "our DFT code", "known_error": "In our tests on over 100 crystals, our DFT code's and VASP's mean charges of an element differed by 0.01 e in the median, and by about 0.3 e at most, in perchlorates, where our DFT code's match a calculation with all the electrons."}, "notes": ["A Bader charge is not an oxidation state: in a salt it's usually smaller, and in an alloy it also counts how the atoms share the space.", "Our own script averages the atoms' charges, and gives any maximum of the density on a bond between two like atoms of a non-metal or metalloid to those atoms.", "The values leave out spin–orbit coupling."], "caution": "The crystal's structure or ground state is in some doubt; see the notes after the results.", "values": {"mean_charges_e": {"Sn": 0.63, "Ge": 0.42, "Te": -0.53}, "mean_basin_volumes_Å3": {"Sn": 26.3, "Ge": 27.6, "Te": 39.5}}, "structure": {"cell": {"a": 6.444, "b": 4.175, "c": 19.996}, "sites": [["Sn", "4c", 0.156, 0.25, 0.057], ["Ge", "4c", 0.3279, 0.25, 0.8365], ["Te", "4c", 0.1172, 0.25, 0.4266], ["Te", "4c", 0.3943, 0.25, 0.6592]], "relaxed_in": "r²SCAN+rVV10", "starting_structure": "a calculated one from the Alexandria database"}, "ground_state": {"method": "r²SCAN+rVV10", "program": "our DFT code", "energy_above_hull_meV_per_atom": 109, "magnetic_order": "none"}, "notes_on_the_results": {"notes": ["The remaining notes are on the crystal's structure and ground state.", "Another structure of this formula, one from Alexandria in space group R-3m, lies 73 meV per atom below the crystal.", "In r²SCAN+rVV10, a gap as narrow as this crystal's is often half the real one, or less."]}, "run_times": {"this_property": ["Our DFT code, r²SCAN+rVV10 single point with Bader charges (16 atoms, 80 k-points): 20 s on 16 vCPUs (AMD EPYC)."]}}